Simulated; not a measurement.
{"formula": "CaAg2O4", "space_group": "I4_1/a", "property": "Raman spectrum", "method": {"name": "harmonic modes at Γ, from force constants, Born charges and Raman tensors by perturbation theory in r²SCAN, with Placzek's formula for a powder's areas at 532 nm and 300 K, off resonance", "program": "The DFT code, with our own scripts for the modes, their symmetries and their areas", "known_error": "In our tests on 40 insulators, half of 110 measured Raman lines were met within 1.4%, and nine in ten within 7%; the line of largest area was the one that is measured strongest in 8 of 10 crystals (whose spectra we took from memory), and no efficiency was set against a measured one."}, "notes": ["Strongest means of largest area. Widths aren't calculated, and a narrow line may stand taller.", "Only a few kinds of bond are examined in naming a mode's motion, so it may also stretch others.", "The remaining notes are on the crystal's structure and ground state.", "In our tests on oxides and fluorides of Cu or Ag that is beyond divalent, the gap in r²SCAN was typically 45 to 65% narrower than HSE06's, which may itself be too wide."], "caution": "Some of these results are doubtful; see the notes after them.", "structure": {"origin_choice": 2, "cell": {"a": 5.939, "c": 10.056}, "sites": [["Ag", "8c", 0, 0, 0], ["Ca", "4b", 0, 0.25, 0.625], ["O", "16f", 0.1488, 0.0456, 0.8233]], "relaxed_in": "r²SCAN", "starting_structure": "a calculated one from the Materials Project"}, "values": {"lines_allowed_by_symmetry": 11, "strongest_line_cm-1": 472, "strongest_line_percent_of_area": 64, "strongest_line_efficiency_1e-9_per_cm_per_sr": 5800, "total_efficiency_1e-9_per_cm_per_sr": 8900, "lines": [{"frequency_cm-1": 201, "symmetry": "Bg", "area_percent_of_strongest": 3, "kinetic_energy_and_motion": "Ca 100%"}, {"frequency_cm-1": 205, "symmetry": "Eg", "area_percent_of_strongest": 10, "kinetic_energy_and_motion": "Ca 92%"}, {"frequency_cm-1": 220, "symmetry": "Ag", "area_percent_of_strongest": 1, "kinetic_energy_and_motion": "O 100%"}, {"frequency_cm-1": 269, "symmetry": "Eg", "area_percent_of_strongest": "<1", "kinetic_energy_and_motion": "O 92%"}, {"frequency_cm-1": 281, "symmetry": "Bg", "area_percent_of_strongest": 11, "kinetic_energy_and_motion": "O 100%"}, {"frequency_cm-1": 439, "symmetry": "Eg", "area_percent_of_strongest": 7, "kinetic_energy_and_motion": "O 100%; stretches Ag–O"}, {"frequency_cm-1": 449, "symmetry": "Bg", "area_percent_of_strongest": 8, "kinetic_energy_and_motion": "O 100%; stretches Ag–O"}, {"frequency_cm-1": 472, "symmetry": "Ag", "area_percent_of_strongest": 100, "kinetic_energy_and_motion": "O 100%; stretches Ag–O"}, {"frequency_cm-1": 532, "symmetry": "Ag", "area_percent_of_strongest": 2, "kinetic_energy_and_motion": "O 100%; stretches Ag–O"}, {"frequency_cm-1": 548, "symmetry": "Eg", "area_percent_of_strongest": "<1", "kinetic_energy_and_motion": "O 100%; stretches Ag–O"}, {"frequency_cm-1": 580, "symmetry": "Bg", "area_percent_of_strongest": 12, "kinetic_energy_and_motion": "O 100%; stretches Ag–O"}], "optical_modes_by_where_symmetry_allows_them": {"Raman": "3Ag + 4Bg + 4Eg", "infrared": "6Au + 6Eu", "neither Raman nor infrared": "6Bu"}, "mean_electronic_permittivity": 7.41}, "ground_state": {"method": "r²SCAN", "program": "dft", "energy_above_hull_meV_per_atom": 0, "magnetic_order": "none"}, "notes_on_the_results": {"notes": ["In the vibration at 472 cm⁻¹, with the largest move of an atom taken as 0.1 Å, the first-order changes of length include +0.05 to +0.07 Å for Ag–O (2.00 Å long) and −0.07 to −0.05 Å for Ca–O (2.47 to 2.50 Å long, and changing most at 2.50).", "With a least direct gap of only 1.43 eV in r²SCAN, the Raman strengths are rough, and in our test a gap of 1.2 eV gave ZnO the wrong strongest line. They grow fast as a gap narrows, so any error in the gap shows in them, and a laser of 2.33 eV that is near the real gap, or above it, gives other strengths, by resonance.", "A separate calculation of its harmonic spectrum, by frozen waves, found no imaginary mode at its own wavevectors.", "The remaining notes are on the crystal's structure and ground state.", "Learned potentials relaxed some other structures of this formula and put them higher, and DFT didn't calculate them, so one may still be lower."]}, "run_times": {"this_property": ["r²SCAN DFPT Γ-point phonons, permittivity and Born charges with their ground state (14 atoms, 128 k-points, further k-points of its own for the field's response): 41 s on 16 vCPUs (AMD EPYC).", "r²SCAN DFPT Raman tensors and χ⁽²⁾ with their ground state (14 atoms, 4×4×4 k-mesh, further k-points of its own for the field's response): 1.7 min on 16 vCPUs (Intel Xeon).", "Together these used 38 vCPU-minutes."]}}